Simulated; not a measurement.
{"formula": "Zr2FePdSb2", "space_group": "I-42d", "property": "Seebeck coefficient against doping and temperature", "of": {"carriers": "electrons"}, "method": {"name": "Boltzmann equation at a constant relaxation time, on r²SCAN's bands with spin–orbit coupling", "program": "The DFT code and BoltzTraP2 26.3.1", "known_error": "In our tests on 18 doped crystals with gaps under 1 eV in r²SCAN, it missed 76 measured coefficients by 24 μV/K in the median, and nine in ten by under 100."}, "notes": ["BoltzTraP2 interpolated the bands from 101 k-points that symmetry leaves distinct, and misses further points near the edges by about 2 meV.", "In an intermetallic compound of a transition metal, HSE06 can make the gap far too wide.", "Each mass is that of one parabolic band with as many electrons and the same conductivity or Seebeck coefficient. Those are of the electrons alone, and count the undoped crystal's own among them.", "The values without an axis are for grains of all orientations side by side.", "While one sign of carrier conducts, the coefficient depends on how the relaxation time changes with energy, and not on its length. The second set of values has scattering in proportion to the density of states, which in doped crystals missed measurements by more, nearly always falling short, and sometimes had the wrong sign.", "Doping only moves the Fermi level in the static crystal's bands, which is crude at 10²¹ per cm³. Phonon drag and polarons are left out, and whether the crystal can be so doped or so heated isn't calculated."], "caution": "Some of these results are doubtful; see the notes after them.", "values": {"net_doping_per_cm3": [1e+18, 1e+19, 1e+20, 1e+21], "seebeck_coefficient_microvolt_per_K": {"300 K": [-549, -353, -172, -59], "600 K": [-644, -457, -265, -113], "900 K": [-189, -456, -328, -159]}, "seebeck_coefficient_with_scattering_by_density_of_states_microvolt_per_K": {"300 K": [-484, -289, -119, -23], "600 K": [-582, -387, -198, -57], "900 K": [-428, -428, -253, -90]}, "seebeck_coefficient_by_axis_microvolt_per_K": {"a": {"300 K": [-553, -357, -175, -62], "600 K": [-646, -461, -269, -115], "900 K": [-128, -445, -331, -160]}, "c": {"300 K": [-538, -342, -162, -50], "600 K": [-638, -443, -252, -107], "900 K": [-486, -493, -318, -156]}}, "conductivity_over_relaxation_time_1e18_per_ohm_m_s": {"300 K": [0.026, 0.26, 2.4, 19], "600 K": [0.023, 0.22, 2.2, 19], "900 K": [0.1, 0.23, 2.0, 18]}, "conductivity_over_relaxation_time_by_axis_1e18_per_ohm_m_s": {"a": {"300 K": [0.028, 0.28, 2.7, 23], "600 K": [0.026, 0.25, 2.5, 22], "900 K": [0.13, 0.26, 2.3, 21]}, "c": {"300 K": [0.021, 0.2, 1.8, 12], "600 K": [0.016, 0.16, 1.5, 12], "900 K": [0.052, 0.15, 1.3, 11]}}, "undoped_seebeck_coefficient_microvolt_per_K": {"600 K": -143, "900 K": -99}, "undoped_seebeck_coefficient_with_scattering_by_density_of_states_microvolt_per_K": {"600 K": -605, "900 K": -404}, "undoped_seebeck_coefficient_by_axis_microvolt_per_K": {"a": {"600 K": -41, "900 K": -32}, "c": {"600 K": -663, "900 K": -458}}, "undoped_conductivity_over_relaxation_time_1e18_per_ohm_m_s": {"600 K": 0.0034, "900 K": 0.096}, "undoped_conductivity_over_relaxation_time_by_axis_1e18_per_ohm_m_s": {"a": {"600 K": 0.0042, "900 K": 0.12}, "c": {"600 K": 0.0017, "900 K": 0.045}}, "undoped_carriers_of_each_sign_per_cm3": {"600 K": 9.3e+16, "900 K": 2.9e+18}, "fermi_level_above_the_conduction_band_bottom_eV": {"300 K": [-0.1, -0.04, 0.03, 0.19], "600 K": [-0.26, -0.14, -0.01, 0.17], "900 K": [-0.35, -0.26, -0.09, 0.14]}, "conductivity_mass_in_electron_masses": {"300 K": [1.1, 1.1, 1.2, 1.5], "600 K": [1.3, 1.3, 1.3, 1.5], "900 K": [1.4, 1.4, 1.4, 1.6]}, "seebeck_mass_in_electron_masses": {"300 K": [1.5, 1.5, 1.6, 2.0], "600 K": [1.7, 1.7, 1.8, 2.1], "900 K": [2.0, 2.0, 2.0, 2.2]}, "highest_power_factor_over_relaxation_time_1e10_W_per_m_K2_s": {"300 K": 7.5, "600 K": 24, "900 K": 45}, "doping_at_that_power_factor_per_cm3": {"300 K": 2e+20, "600 K": 1e+21, "900 K": 1e+21}, "seebeck_coefficient_at_that_power_factor_microvolt_per_K": {"300 K": -132, "600 K": -113, "900 K": -159}, "gap_of_these_bands_eV": 0.85}, "structure": {"cell": {"a": 6.241, "c": 12.358}, "sites": [["Zr", "8d", 0.2376, 0.25, 0.125], ["Fe", "4a", 0, 0, 0], ["Pd", "4b", 0, 0, 0.5], ["Sb", "8d", 0.7644, 0.25, 0.125]], "relaxed_in": "r²SCAN", "starting_structure": "a calculated one from the Open Quantum Materials Database"}, "ground_state": {"method": "r²SCAN", "program": "dft", "energy_above_hull_meV_per_atom": 0, "magnetic_order": "none"}, "notes_on_the_results": {"notes": ["The undoped crystal's own electrons and holes change the coefficient by 10 μV/K or more up to 10¹⁸ per cm³ at 600 K and up to 10¹⁹ at 900 K, and the second set's often at heavier doping and lower temperature too. Those values hang on the gap, and on giving electrons and holes the same relaxation time. HSE06 gives these bands a gap of 1.12 eV.", "The bands have a gap of 0.85 eV, against a gap of 0.86 eV without spin–orbit coupling.", "Within 0.3 eV of their bottom, the conduction bands have minima at a point near k = (0, 0, 0.81) (2 valleys) and at the zone-boundary point k = (0, 0, 1) (one valley, in one spin–orbit branch, 0.04 eV higher). Here k is in the reciprocal axes of the conventional cell. Valleys with a barrier of under 15 meV between them count as one. Where the coupling parts the spins, a valley that is named for a point may lie beside it.", "The undoped values hang on the gap, and the coefficient above all on the assumption that electrons and holes have the same relaxation time. At 600 K they hold only for a perfect crystal, since a real one's defects can outnumber so few carriers. At 300 K the gap is too wide for the sums to give them.", "The highest power factor is sought among the dopings of 10¹⁷ to 10²¹ per cm³ that give the coefficient the carriers' own sign, and leave the Fermi level within 0.5 eV of the gap. At 600 and 900 K it is still rising at one of those limits.", "The remaining notes are on the crystal's structure and ground state.", "Without spin–orbit coupling, a narrow gap in r²SCAN of a compound of Sb, Te, Hg or Tl can be too wide as well as too narrow."]}, "run_times": {"this_property": ["r²SCAN+SOC single point with band energies, 3 runs (12 atoms, 75 k-points): from 17 s (bands at 11 k-points) to 64 s (bands at 106 k-points) on 16 vCPUs (AMD EPYC), summing to 1.7 min.", "BoltzTraP2, band interpolation and Boltzmann transport (12 atoms, 36 bands, 101 irreducible k-points): 9 s on 4 vCPUs (Intel Xeon).", "BoltzTraP2, band interpolation and search for valleys (12 atoms, 36 bands, 101 irreducible k-points): 3 s on 4 vCPUs (Intel Xeon).", "Together these used 28 vCPU-minutes."]}}